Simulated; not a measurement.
{"formula": "CuGa3As2Se2", "space_group": "P-4m2", "property": "doping limits", "method": {"name": "r²SCAN supercells of the charged native defects, at one k-point, corrected for their size, and set against HSE06's band edges", "program": "VASP 6.6.1, with our DFT code for the band edges and the permittivity, and pydefect 0.10.1 for the correction", "known_error": "Where two crystals' limits differed by 0.75 eV or more, the one with the lower value had reached the higher measured carrier density in 26 of 26 p-type pairs, mostly against three oxides, and 36 of 47 n-type ones, and in wide gaps the limits can be too hopeful by 0.7 eV or more."}, "notes": ["The limits are from vacancies of Cu, Ga, As and Se; interstitial Cu, Ga, As and Se; the antisites Se on As, Se on Cu, Se on Ga, As on Cu, As on Ga, Cu on Se, Cu on As, Ga on Se, Ga on Cu, As on Se, Cu on Ga and Ga on As. Net charges are in brackets, with any spin. With its electrons paired, each is taken at its usual charges, or, if it has none, at growing charges of both signs, up to one that is too great for it, and beyond 4 only as far as its ions' full charges lead. Unpaired electrons are tried where one of those states has a level for them. A listed state needn't be the defect's stable one anywhere in the gap, and at a high charge may include carriers that the host traps beside it. The supercell has 64 atoms, and its images lie 11.2 Å apart. There, at one mean-value k-point, away from Γ, VASP relaxed 111 defect structures with PBEsol, and then, with r²SCAN, each defect's best at each charge that it held. A relaxation stops, often at its first step in the second functional, once it is predicted to gain under 4 meV more in the first or 8 meV in the second, and that gain is counted. One that runs out of steps may have up to 50 meV left. The size correction (after Kumagai and Oba) uses a static permittivity of 11.5 to 12.3 by axis, from our DFT code's perturbation theory with r²SCAN. That functional gives this crystal a direct gap of only 0.30 eV, so the permittivity is a rough one, from a coarse k-mesh that avoids the points of high symmetry.", "A limit is the Fermi level at which the first of these native defects costs nothing, and says nothing of whether a dopant dissolves or is shallow.", "The remaining notes are on the crystal's structure and ground state.", "r²SCAN puts Cu's and Ag's filled d levels too high, so such a compound's gap is typically 0.6 to 1.1 eV too narrow, and can close."], "structure": {"cell": {"a": 3.976, "c": 11.282}, "sites": [["Cu", "1a", 0, 0, 0], ["Ga", "1d", 0, 0, 0.5], ["Ga", "2f", 0.5, 0.5, 0.2484], ["As", "2g", 0, 0.5, 0.3737], ["Se", "2g", 0, 0.5, 0.8801]], "relaxed_in": "r²SCAN", "starting_structure": "a calculated one, made by putting other elements into a structure from the Materials Project or the Crystallography Open Database and relaxing it with the learned potential PET-OMat"}, "values": {"host_band_gap_eV": 0.97, "p_type_limit_above_valence_band_eV": -0.1, "n_type_limit_below_conduction_band_eV": 0.07, "growth_for_these_limits": "the best for each doping"}, "ground_state": {"method": "r²SCAN", "program": "our DFT code", "energy_above_hull_meV_per_atom": 9, "magnetic_order": "none"}, "notes_on_the_results": {"notes": ["Aligned by the mean electrostatic potential, HSE06's valence-band top lies 0.48 eV below r²SCAN's, and its conduction-band bottom 0.21 eV above r²SCAN's, whose gap is 0.29 eV with the supercell's settings. The chemical potentials are bounded by the crystal's competing phases, calculated in our DFT code with r²SCAN at 0 K. Any lower form of its own formula is ignored. These energies put the crystal 9 meV per atom above its competing phases of other formulas, which is within the functional's error, so it is taken as level with them, which narrows the chemical potentials' range or fixes them.", "p-type limit: −0.10 eV, counted from the valence-band top into the gap, and so inside the band. Only with the Fermi level there would Ga on Cu (2+) cost nothing. By HSE06's edges that is too near the edge to tell whether p-type doping is hindered. This is with chemical potentials, counted from the elements at 0 K, of 0.00 eV for Cu, −0.91 eV for Ga, 0.00 eV for As and −0.70 eV for Se, in equilibrium with elemental As, elemental Cu, solid GaAs from the Materials Project and solid CuGaSe₂ from the Materials Project.", "In that growth, with the Fermi level at the valence-band top, the formation energies, in the order in which the donors would pin it, are 0.21 eV for Ga on Cu (2+), 0.15 eV for Se on As (+), 1.75 eV for As on Cu (2+), 1.82 eV for As on Ga (2+), 0.91 eV for interstitial Cu (+), 2.22 eV for the Se vacancy (2+), 4.33 eV for interstitial As (3+), 1.53 eV for As on Ga (+, spin 1/2), 3.31 eV for interstitial Ga (2+, spin 1/2), 3.76 eV for interstitial As (2+, spin 1/2), 3.94 eV for Cu on As (2+), 2.05 eV for interstitial As (+), 2.06 eV for As on Cu (+, spin 1/2), 2.11 eV for Se on Ga (+), 2.64 eV for interstitial Ga (+), 2.81 eV for Se on Cu (+), 2.85 eV for Ga on Se (+), 2.91 eV for the As vacancy (+) and 3.38 eV for Cu on Se (+). Where a defect costs more at a greater charge, by these energies it never takes that charge with the Fermi level in the gap. Ga on Cu (2+) has 4 Se at 2.44 Å, where Cu had 4 Se at 2.40 Å.", "n-type limit: 0.07 eV, counted from the conduction-band bottom into the gap. With the Fermi level there, the Cu vacancy (−) and Cu on Ga (2−) cost nothing. By HSE06's edges that is too near the edge to tell whether n-type doping is hindered. This is with chemical potentials, counted from the elements at 0 K, of 0.00 eV for Cu, −0.65 eV for Ga, −0.26 eV for As and −0.82 eV for Se, in equilibrium with elemental Cu, solid GaAs from the Materials Project and solid CuGaSe₂ from the Materials Project.", "In that growth, with the Fermi level at the conduction-band bottom, the formation energies, in the order in which the acceptors would pin it, are −0.07 eV for the Cu vacancy (−), −0.14 eV for Cu on Ga (2−), 0.18 eV for As on Se (−), 0.99 eV for the Ga vacancy (3−), 1.71 eV for Ga on As (2−), 3.76 eV for the As vacancy (4−, spin 1/2), 3.90 eV for Cu on As (4−), 2.97 eV for the As vacancy (3−), 2.16 eV for the Se vacancy (2−), 3.36 eV for Cu on As (3−, spin 1/2), 2.61 eV for Cu on As (2−), 2.73 eV for the As vacancy (2−, spin 1/2), 1.94 eV for Cu on Se (−), 2.02 eV for Ga on Se (−), 6.21 eV for interstitial As (3−), 4.33 eV for interstitial As (2−, spin 1/2), 2.41 eV for Ga on As (−, spin 1/2), 2.49 eV for the As vacancy (−), 2.52 eV for Cu on As (−, spin 1/2), 5.50 eV for interstitial Se (2−) and 3.04 eV for interstitial As (−). Where a defect costs more at a greater charge, by these energies it never takes that charge with the Fermi level in the gap. Around the Cu vacancy (−), its 4 nearest Se (at first 2.40 Å away) move about 0.05 Å inwards.", "The As vacancy (3+), the As vacancy (2+), interstitial Ga (3+), Se on Cu (3+), Se on Cu (2+), Se on Ga (3+), Se on Ga (2+), As on Cu (4+), As on Cu (3+), Cu on Se (3+), Cu on Se (2+), Cu on As (4+), Cu on As (+), Cu on As (3+), Ga on Se (3+), Ga on Se (2+) and the Se vacancy (−) are left out, since each doesn't hold that charge here, and takes electrons from the valence band or from distant atoms. Interstitial Se (−), Cu on Se (3−), Cu on Se (2−), Ga on Se (3−) and Ga on Se (2−) are left out, since each doesn't hold that charge here, and gives electrons to the conduction band or to distant atoms. Whether a defect holds a charge was tested only in PBEsol or r²SCAN, so a state that is left out might be held with the Fermi level between r²SCAN's band edge and HSE06's. Both limits lie beyond r²SCAN's own band edges, so such a state could pin the Fermi level sooner. A hole or an electron in a wide orbital that is made of a band's own states is taken to move with that band's edge from r²SCAN to HSE06. The formation energies above include that change, which is 0.95 eV for interstitial As (3+), 0.48 eV for interstitial As (2+, spin 1/2), 0.48 eV for interstitial Ga (2+, spin 1/2), 0.95 eV for As on Ga (2+), 0.48 eV for As on Ga (+, spin 1/2), 0.95 eV for Cu on Se (+), 0.95 eV for Cu on As (2+), 0.95 eV for Ga on Se (+), 0.41 eV for interstitial As (3−) and 0.48 eV for Ga on As (−, spin 1/2)."]}, "run_times": {"this_property": ["Our DFT code, r²SCAN single point (8 atoms, 50 k-points): 9 s on 4 vCPUs (AMD EPYC).", "Our DFT code, HSE06 single point with band energies, 2 runs (8 atoms, 147 k-points): 71 s (bands at 2 k-points) and 2.4 min (bands at 5 k-points) on 16 vCPUs (AMD EPYC).", "Our DFT code, HSE06 single point (8 atoms, 147 k-points): 47 s on 16 vCPUs (AMD EPYC).", "Our DFT code, r²SCAN single point with band energies (8 atoms, 150 k-points, bands at 4 k-points): 14 s on 4 vCPUs (AMD EPYC).", "Our DFT code, r²SCAN DFPT permittivity and Born charges with their ground state (8 atoms, 50 k-points): 4.5 min on 4 vCPUs (AMD EPYC).", "Our DFT code, r²SCAN DFPT Γ-point phonons with their ground state (8 atoms, 50 k-points): 24 min on 4 vCPUs (AMD EPYC).", "pydefect, finite-size charge corrections, 153 runs: 2 to 3 s each on 4 vCPUs, summing to 5.5 min.", "Its runs, timed or not, include those on the perfect crystal, and any on an element, but not those behind its hull of competing phases."]}}